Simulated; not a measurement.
{"formula": "LaAcCuS4", "space_group": "P2_1/m", "property": "plasma frequency and Fermi velocity", "method": {"name": "r²SCAN", "program": "The DFT code and BoltzTraP2 26.3.1", "known_error": "In our tests on 28 metals, its plasma frequencies missed the measured ones by 13% in the median and were mostly too high, most of all in the magnets Fe and FeSn, at 1.7 and 2.6 times the measured."}, "notes": ["BoltzTraP2 interpolated the bands from 468 irreducible k-points. The sums over the Fermi surface are at 300 K, without spin–orbit coupling. The plasma frequency is Drude's, unscreened. All electrons are taken to have one mean free path λ, which isn't calculated. Correlations that make electrons heavier are left out."], "caution": "Some of these results are doubtful; see the notes after them.", "values": {"plasma_frequency_eV": 2.84, "rms_fermi_velocity_1e5_m_per_s": 8.75, "resistivity_times_mean_free_path_1e-16_ohm_m2": 53.3, "lowest_plasma_frequency_eV": 0.07, "highest_plasma_frequency_eV": 4.91, "resistivity_times_mean_free_path_along_best_axis_1e-16_ohm_m2": 17.8, "resistivity_times_mean_free_path_along_worst_axis_1e-16_ohm_m2": null}, "structure": {"cell": {"a": 6.882, "b": 5.849, "c": 8.396, "beta": 107.46}, "sites": [["La", "2e", 0.2428, 0.25, 0.4387], ["Cu", "2e", 0.741, 0.25, 0.3132], ["Ac", "2e", 0.2269, 0.25, 0.9304], ["S", "2e", 0.9186, 0.25, 0.5912], ["S", "2e", 0.9273, 0.25, 0.1239], ["S", "4f", 0.4901, 0.5115, 0.2492]], "relaxed_in": "r²SCAN", "starting_structure": "a calculated one from the Alexandria database"}, "ground_state": {"method": "r²SCAN", "program": "dft", "energy_above_hull_meV_per_atom": 12, "magnetic_order": "none"}, "notes_on_the_results": {"notes": ["The plasma frequency is 4.91 eV along b, 0.12 at 3° from [10−1] and 0.07 at 15° from [101], with a root mean square of 2.84. On their own k-mesh, these sums have 0.093 states per eV and atom at the Fermi level.", "The resistivity times λ is 17.8 × 10⁻¹⁶ Ω m² along b, 29000 at 3° from [10−1] and 78000 at 15° from [101], with a harmonic mean of 53.3. A product of over 999 isn't given as a value, since it is only rough, and the k-mesh's noise can make it far too low.", "A plasma frequency under 0.2 eV may be mostly the k-mesh's noise.", "Its free electrons move almost only along one direction. Such a metal often opens a gap by a Peierls distortion, which needs a larger cell or less symmetry than the relaxation allows."]}, "run_times": {"this_property": ["r²SCAN single point with band energies, 5 runs (14 atoms, 150 k-points): from 28 s (bands at 74 k-points) to 76 s (bands at 320 k-points) on 16 vCPUs (Intel Xeon), summing to 4.9 min.", "BoltzTraP2, band interpolation and Boltzmann transport, 3 runs (14 atoms, 2 bands): from 2 s (74 irreducible k-points) to 3 s (468 irreducible k-points) on 4 vCPUs (AMD EPYC), summing to 7 s.", "Together these used 78 vCPU-minutes."]}}